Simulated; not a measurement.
{"formula": "GeI2", "space_group": "P-3m1", "property": "an insulator's gap by self-consistent GW, with excitons in the screening", "method": {"name": "QSGW with the vertex, starting from the crystal as relaxed in r²SCAN+rVV10", "program": "VASP 6.6.1; our DFT code", "as_run": ["QSGW with the vertex, by VASP on top of our DFT code's G₀W₀, on the structure that r²SCAN+rVV10 relaxed in our DFT code, without spin–orbit coupling or phonons. Starting from HSE06, the levels and orbitals are iterated in both G and the screening, first plainly and then with the attraction between electrons and holes in the screening."], "by_quantity": ["band gap, least direct gap: QSGW with the vertex"], "in_general": "Quasiparticle self-consistent GW, with a vertex that adds the attraction between electrons and holes to its screening, and so removes most of plain QSGW's excess. A like method missed measured gaps by 0.3 eV on average over 101 crystals (Großmann and colleagues, 2025). Spin–orbit coupling and phonons, which both narrow gaps, are left out. Our DFT code calculates the first step and VASP the further cycles. Our own scripts extrapolate the first step in plane waves and k-points, add the cycles' change, corrected for their coarse mesh, and interpolate onto denser bands.", "caveats": ["The vertex's step is from 18 k-points, with 14 filled bands and 39 empty ones. The numerical error is about ±0.13 eV, its largest part from the vertex's bands and cycles."]}, "notes": ["QSGW with the vertex, by VASP on top of our DFT code's G₀W₀, on the structure that r²SCAN+rVV10 relaxed in our DFT code, without spin–orbit coupling or phonons. Starting from HSE06, the levels and orbitals are iterated in both G and the screening, first plainly and then with the attraction between electrons and holes in the screening.", "The attraction between electrons and holes makes the electrons screen more strongly, and that is what narrows the gap."], "values": {"band_gap_by_QSGW_with_the_vertex_in_eV": 2.84, "least_direct_gap_by_QSGW_with_the_vertex_in_eV": 2.88}, "structure": {"cell": {"a": 4.223, "c": 6.895}, "sites": [["Ge", "1a", 0, 0, 0], ["I", "2d", "1/3", "2/3", 0.2534]], "relaxed_in": "r²SCAN+rVV10", "starting_structure": "a calculated one from the Materials Cloud three-dimensional crystals database, as copied in the data set Massive Atomic Diversity"}, "notes_on_the_results": {"notes": ["Band gap by QSGW with the vertex: 2.84 eV, indirect, from a point near k = (0.11, 0.01, 0.41) to A. At their nearest, the two edges' k-points lie 0.21 Å⁻¹ apart. The least direct gap is 2.88 eV, at A. Here k is in the reciprocal axes of the conventional cell.", "Between the two edge states HSE06 gives a gap of 2.58 eV, one step of GW from it gives 2.96, QSGW gives 3.13 and QSGW with the vertex gives 2.84.", "Spin–orbit coupling narrows r²SCAN's gap by 0.14 eV, which isn't included."], "on_the_method": {"uncertainty_of_the_calculation": {"band gap": "0.13 eV"}}}, "run_times": {"this_calculation": ["Our DFT code, G₀W₀@HSE06 quasiparticle energies with their ground state, 2 runs (3 atoms, 266 bands, 100 eV screening cutoff): 16 s (24 k-points) and 30 s (72 k-points) on 4 vCPUs (AMD EPYC).", "Our DFT code, G₀W₀@r²SCAN quasiparticle energies with their ground state, 4 runs (3 atoms, 2×2×2 k-mesh): from 4 s (266 bands, 100 eV screening cutoff) to 24 s (1,038 bands, 260 eV screening cutoff) on 4 vCPUs (AMD EPYC), summing to 46 s.", "Our DFT code, r²SCAN+rVV10 single point with band energies, 2 runs (3 atoms, 144 k-points): 3 s (bands at 2 k-points) and 4 s (bands at 10 k-points) on 4 vCPUs (AMD EPYC).", "Our DFT code, r²SCAN single point, 2 runs (3 atoms): 5 s (144 k-points) and 5 s (450 k-points) on 4 vCPUs (AMD EPYC).", "Our DFT code, r²SCAN single point with band energies, 5 runs (3 atoms, 144 k-points): from 4 s (bands at 70 k-points) to 5 s (bands at 15 k-points) on 4 vCPUs (AMD EPYC), summing to 21 s.", "Our DFT code, r²SCAN+SOC single point with band energies (3 atoms, 144 k-points, with a search for the band edges over many further k-points): 23 s on 4 vCPUs (Intel Xeon)."]}}